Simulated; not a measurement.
{"formula": "Sc2Co3Ru", "space_group": "P6_3/mmc", "property": "magnetic moments under pressure", "method": {"name": "r²SCAN, from cells of slightly less and more volume with the shape and atoms relaxed, at 0 K", "program": "dft", "known_error": "In our tests of r²SCAN on three strongly magnetic metals, the net moment's fall with pressure was within 12% of the measured one in two of them, but three times too small in YFe₂, and in 29 crystals whose d ln m/d ln V was 1 or more, another meta-GGA found no magnetic order in half, and typically differed by a factor of two in the rest."}, "notes": ["The remaining notes are on the crystal's structure and ground state.", "r²SCAN puts the magnetic metals Cr, Fe and Co too low in energy beside many of their compounds, so one that has been made can seem unstable, most of all where that element is among its competing phases.", "r²SCAN can give a metal moments that are too large, or that the real one lacks, and can choose the wrong order."], "values": {"log_moment_slope_with_log_volume": 1.23, "hydrostatic_bulk_modulus_GPa": 155}, "structure": {"cell": {"a": 4.848, "c": 8.453}, "sites": [["Sc", "4f", "1/3", "2/3", 0.0654], ["Co", "6h", 0.8298, 0.6596, 0.25], ["Ru", "2a", 0, 0, 0]], "relaxed_in": "r²SCAN", "starting_structure": "a calculated one from the Open Quantum Materials Database"}, "ground_state": {"method": "r²SCAN", "program": "dft", "energy_above_hull_meV_per_atom": 6, "magnetic_order": "ferromagnetic"}, "notes_on_the_results": {"notes": ["With 2% less and more volume (steps of 0.02 in ln V), and the shape and atoms relaxed, in the same magnetic order, the pressure changes by +3.25 and −2.97 GPa, which is a bulk modulus of 155 GPa. Each 1% of volume changes a by 0.33% and c by 0.34%.", "The integral of the spin density's size, which is 1.19 μB per atom, changes by −2.47% when squeezed and by +2.44% when stretched, so d ln m/d ln V is 1.23. The net moment changes by −0.065 and +0.063 μB per formula unit."]}, "run_times": {"this_property": ["r²SCAN relaxation in a fixed cell, 7 runs (12 atoms, 600 k-points, spin-polarised): from 16 s (2 steps) to 60 s (3 steps) on 16 vCPUs, summing to 3.4 min."]}}